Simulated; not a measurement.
{"material": "amorphous Si₀.₈Pr₀.₂O₁.₉ on GaN", "family": "amorphous insulators on GaN and silicon carbide", "design": {"channel": "GaN", "host": "Si", "guest": "Pr", "share": 0.2, "nitrogen": 0}, "what": "one periodic stack of amorphous Si₀.₈Pr₀.₂O₁.₉ and GaN(0001), with two interfaces", "formula": "Ga120Pr8H18N120O85Si32", "method": "Quenched from the melt with the learned potential PET-MAD, and partly relaxed in r²SCAN (our DFT code) with the channel's inner planes held. The barriers use this stack's line-up, HSE06 edges for the channel, and dielectric-dependent PBE0 edges for the vibrating glass. The channel is two mirrored halves, whose backs are capped with hydrogen and face each other across a gap.", "check_against_measurements": {"summary": "Barriers for holes were compared with 18 photoemission values from three groups, mostly of simple oxides on GaN. A change of insulator within one group's values was 0.63 eV off, against 1.03 eV for predicting no change, but among the metal oxides alone it was hardly better than predicting no change. Barriers for electrons failed the same check (1.6 eV off, no better than no change), and oxynitrides, the interface's own dipole and the other properties are unchecked.", "properties": {"barrier for holes": {"bar": "missed, with an error in a change of 0.63 eV, where 0.5 was allowed and predicting no change gives 1.03", "least_change_taken_as_resolved": "0.65 eV"}}, "failed": {"barrier for electrons": "an error in a change of 1.63 eV, against a bar of 0.50 and 1.60 for predicting no change"}}, "known_limit": "Against 12 measured cases on GaN and SiC, ten of this method's conduction edges were within about 0.8 eV, as often high as low. MgO's was about 3 eV too low, and that of an oxide of Al and Ti 1.5 eV too high. So a change in the barrier for electrons between insulators was no better than predicting none. Where our DFT code holds a lanthanide's 4f shell in the core, it uses pslibrary's PAW files with an added f projector. That projector was set by agreement with VASP, so a repeat in VASP isn't wholly independent.", "caveats": ["The learned potential treated Pr as La. DFT has Pr with its 4f shell in the core, so the edges leave out any 4f levels.", "By our own rule, a cell is partly crystallised if its cations' strongest Bragg peak is over half a perfect crystal's. Glassy ones have 0.15 to 0.4 of it, and some lie between.", "The hybrid's gaps of these glasses can miss those of real films by about 2 eV either way. Silica's is 9.9 eV against a measured 8.9 (Afanas'ev and Stesmans, 2000), and MgO's barriers on GaN are 2.3 eV for holes and 0.1 for electrons, against a measured 1.2 and 2.8 (Supardan and colleagues, 2019)."], "against_photoemission": "This very pair wasn't compared. In the check's SiO₂ on GaN, the barrier for holes is within 0.1 eV of the median of 2 series of measurements (whose values span 1.2 eV). This design may miss by another amount.", "quench_ps": 13.8, "partly_crystallised": false, "strongest_bragg_peak_of_the_cations": 0.193, "barriers_ev": {"electrons": 3.987, "holes": 0.932}, "r2scan_gap_at_one_k_point_ev": 0.946, "largest_force_left_ev_angstrom": 0.189, "structure_from_learned_potential": {"lattice_angstrom": [[9.567, 5.524, 0.0], [-9.567, 5.524, 0.0], [0.0, 0.0, 47.716]], "sites_fractional": [["Ga", 0.0133, 0.4955, 0.5881], ["Ga", 0.1697, 0.8411, 0.5884], ["Ga", 0.9978, 0.9992, 0.5847], ["Ga", 0.1643, 0.3429, 0.5881], ["Ga", 0.3397, 0.6703, 0.5882], ["Ga", 0.3364, 0.1684, 0.585], ["Ga", 0.5, 0.4992, 0.5861], ["Ga", 0.6671, 0.8345, 0.5883], ["Ga", 0.4991, 0.9997, 0.5847], ["Ga", 0.6683, 0.3339, 0.5874], ["Ga", 0.8347, 0.6676, 0.5881], ["Ga", 0.8292, 0.1632, 0.5878], ["N", 0.171, 0.6713, 0.5764], ["N", 0.332, 0.0021, 0.5722], ["N", 0.1693, 0.1745, 0.576], ["N", 0.3331, 0.5024, 0.5744], ["N", 0.5001, 0.8323, 0.5735], ["N", 0.5054, 0.3346, 0.5732], ["N", 0.6669, 0.6667, 0.5746], ["N", 0.8289, 0.9995, 0.5734], ["N", 0.6663, 0.1694, 0.5742], ["N", 0.8417, 0.4979, 0.5769], ["N", 0.0005, 0.8308, 0.5739], ["N", 0.9959, 0.3265, 0.5731], ["Ga", 0.1677, 0.668, 0.5342], ["Ga", 0.3327, 0.9997, 0.5324], ["Ga", 0.1671, 0.1684, 0.5336], ["Ga", 0.333, 0.5004, 0.5333], ["Ga", 0.5001, 0.8325, 0.5331], ["Ga", 0.5012, 0.3335, 0.5326], ["Ga", 0.6671, 0.6675, 0.5336], ["Ga", 0.8316, 0.9999, 0.5331], ["Ga", 0.6671, 0.1674, 0.5332], ["Ga", 0.8347, 0.4996, 0.5342], ["Ga", 0.0003, 0.8322, 0.5333], ["Ga", 0.9991, 0.332, 0.5329], ["N", 0.0, 0.5, 0.5202], ["N", 0.1667, 0.8333, 0.5202], ["N", 0.0, 0.0, 0.5202], ["N", 0.1667, 0.3333, 0.5202], ["N", 0.3333, 0.6667, 0.5202], ["N", 0.3333, 0.1667, 0.5202], ["N", 0.5, 0.5, 0.5202], ["N", 0.6667, 0.8333, 0.5202], ["N", 0.5, 0.0, 0.5202], ["N", 0.6667, 0.3333, 0.5202], ["N", 0.8333, 0.6667, 0.5202], ["N", 0.8333, 0.1667, 0.5202], ["Ga", 0.0, 0.5, 0.4792], ["Ga", 0.1667, 0.8333, 0.4792], ["Ga", 0.0, 0.0, 0.4792], ["Ga", 0.1667, 0.3333, 0.4792], ["Ga", 0.3333, 0.6667, 0.4792], ["Ga", 0.3333, 0.1667, 0.4792], ["Ga", 0.5, 0.5, 0.4792], ["Ga", 0.6667, 0.8333, 0.4792], ["Ga", 0.5, 0.0, 0.4792], ["Ga", 0.6667, 0.3333, 0.4792], ["Ga", 0.8333, 0.6667, 0.4792], ["Ga", 0.8333, 0.1667, 0.4792], ["N", 0.1667, 0.6667, 0.4657], ["N", 0.3333, 1.0, 0.4657], ["N", 0.1667, 0.1667, 0.4657], ["N", 0.3333, 0.5, 0.4657], ["N", 0.5, 0.8333, 0.4657], ["N", 0.5, 0.3333, 0.4657], ["N", 0.6667, 0.6667, 0.4657], ["N", 0.8333, 1.0, 0.4657], ["N", 0.6667, 0.1667, 0.4657], ["N", 0.8333, 0.5, 0.4657], ["N", 0.0, 0.8333, 0.4657], ["N", 1.0, 0.3333, 0.4657], ["Ga", 0.1667, 0.6667, 0.4247], ["Ga", 0.3333, 1.0, 0.4247], ["Ga", 0.1667, 0.1667, 0.4247], ["Ga", 0.3333, 0.5, 0.4247], ["Ga", 0.5, 0.8333, 0.4247], ["Ga", 0.5, 0.3333, 0.4247], ["Ga", 0.6667, 0.6667, 0.4247], ["Ga", 0.8333, 1.0, 0.4247], ["Ga", 0.6667, 0.1667, 0.4247], ["Ga", 0.8333, 0.5, 0.4247], ["Ga", 0.0, 0.8333, 0.4247], ["Ga", 1.0, 0.3333, 0.4247], ["N", 0.0, 0.5, 0.4113], ["N", 0.1667, 0.8333, 0.4113], ["N", 0.0, 0.0, 0.4113], ["N", 0.1667, 0.3333, 0.4113], ["N", 0.3333, 0.6667, 0.4113], ["N", 0.3333, 0.1667, 0.4113], ["N", 0.5, 0.5, 0.4113], ["N", 0.6667, 0.8333, 0.4113], ["N", 0.5, 0.0, 0.4113], ["N", 0.6667, 0.3333, 0.4113], ["N", 0.8333, 0.6667, 0.4113], ["N", 0.8333, 0.1667, 0.4113], ["Ga", 0.0, 0.5, 0.3703], ["Ga", 0.1667, 0.8333, 0.3703], ["Ga", 0.0, 0.0, 0.3703], ["Ga", 0.1667, 0.3333, 0.3703], ["Ga", 0.3333, 0.6667, 0.3703], ["Ga", 0.3333, 0.1667, 0.3703], ["Ga", 0.5, 0.5, 0.3703], ["Ga", 0.6667, 0.8333, 0.3703], ["Ga", 0.5, 0.0, 0.3703], ["Ga", 0.6667, 0.3333, 0.3703], ["Ga", 0.8333, 0.6667, 0.3703], ["Ga", 0.8333, 0.1667, 0.3703], ["N", 0.1667, 0.6667, 0.3569], ["N", 0.3333, 1.0, 0.3569], ["N", 0.1667, 0.1667, 0.3569], ["N", 0.3333, 0.5, 0.3569], ["N", 0.5, 0.8333, 0.3569], ["N", 0.5, 0.3333, 0.3569], ["N", 0.6667, 0.6667, 0.3569], ["N", 0.8333, 1.0, 0.3569], ["N", 0.6667, 0.1667, 0.3569], ["N", 0.8333, 0.5, 0.3569], ["N", 0.0, 0.8333, 0.3569], ["N", 1.0, 0.3333, 0.3569], ["H", 0.3333, 1.0, 0.3355], ["H", 0.1667, 0.1667, 0.3355], ["H", 0.3333, 0.5, 0.3355], ["H", 0.5, 0.8333, 0.3355], ["H", 0.6667, 0.6667, 0.3355], ["H", 0.6667, 0.1667, 0.3355], ["H", 0.8333, 0.5, 0.3355], ["H", 0.0, 0.8333, 0.3355], ["H", 1.0, 0.3333, 0.3355], ["Ga", 0.0005, 0.4978, 0.0068], ["Ga", 0.1614, 0.8281, 0.0003], ["Ga", 0.9967, 0.9963, 0.0018], ["Ga", 0.167, 0.3427, 0.0022], ["Ga", 0.3384, 0.6727, 0.001], ["Ga", 0.3268, 0.1632, 0.9975], ["Ga", 0.499, 0.5001, 0.9973], ["Ga", 0.6661, 0.8316, 0.0008], ["Ga", 0.5006, 0.0039, 0.0031], ["Ga", 0.6651, 0.3342, 0.9968], ["Ga", 0.8336, 0.6663, 0.9989], ["Ga", 0.8335, 0.1644, 0.0001], ["N", 0.169, 0.6642, 0.0144], ["N", 0.3279, 0.9983, 0.0129], ["N", 0.1656, 0.1714, 0.0126], ["N", 0.3366, 0.5062, 0.0137], ["N", 0.5004, 0.8354, 0.015], ["N", 0.4964, 0.3296, 0.0112], ["N", 0.6659, 0.664, 0.0127], ["N", 0.8313, 0.9983, 0.014], ["N", 0.6703, 0.1729, 0.0129], ["N", 0.832, 0.4975, 0.013], ["N", 0.9977, 0.8286, 0.0143], ["N", 0.9952, 0.3298, 0.0159], ["Ga", 0.1686, 0.6677, 0.0555], ["Ga", 0.3322, 0.0002, 0.0543], ["Ga", 0.1673, 0.1672, 0.0541], ["Ga", 0.3349, 0.5014, 0.0545], ["Ga", 0.5004, 0.8334, 0.0553], ["Ga", 0.4993, 0.3327, 0.053], ["Ga", 0.6663, 0.6659, 0.0538], ["Ga", 0.8328, 0.9996, 0.0547], ["Ga", 0.6683, 0.169, 0.0542], ["Ga", 0.8311, 0.4994, 0.0546], ["Ga", 0.9992, 0.8319, 0.0547], ["Ga", 0.9992, 0.3315, 0.0561], ["N", 0.0, 0.5, 0.0678], ["N", 0.1667, 0.8333, 0.0678], ["N", 0.0, 0.0, 0.0678], ["N", 0.1667, 0.3333, 0.0678], ["N", 0.3333, 0.6667, 0.0678], ["N", 0.3333, 0.1667, 0.0678], ["N", 0.5, 0.5, 0.0678], ["N", 0.6667, 0.8333, 0.0678], ["N", 0.5, 0.0, 0.0678], ["N", 0.6667, 0.3333, 0.0678], ["N", 0.8333, 0.6667, 0.0678], ["N", 0.8333, 0.1667, 0.0678], ["Ga", 0.0, 0.5, 0.1089], ["Ga", 0.1667, 0.8333, 0.1089], ["Ga", 0.0, 0.0, 0.1089], ["Ga", 0.1667, 0.3333, 0.1089], ["Ga", 0.3333, 0.6667, 0.1089], ["Ga", 0.3333, 0.1667, 0.1089], ["Ga", 0.5, 0.5, 0.1089], ["Ga", 0.6667, 0.8333, 0.1089], ["Ga", 0.5, 0.0, 0.1089], ["Ga", 0.6667, 0.3333, 0.1089], ["Ga", 0.8333, 0.6667, 0.1089], ["Ga", 0.8333, 0.1667, 0.1089], ["N", 0.1667, 0.6667, 0.1223], ["N", 0.3333, 1.0, 0.1223], ["N", 0.1667, 0.1667, 0.1223], ["N", 0.3333, 0.5, 0.1223], ["N", 0.5, 0.8333, 0.1223], ["N", 0.5, 0.3333, 0.1223], ["N", 0.6667, 0.6667, 0.1223], ["N", 0.8333, 1.0, 0.1223], ["N", 0.6667, 0.1667, 0.1223], ["N", 0.8333, 0.5, 0.1223], ["N", 0.0, 0.8333, 0.1223], ["N", 1.0, 0.3333, 0.1223], ["Ga", 0.1667, 0.6667, 0.1633], ["Ga", 0.3333, 1.0, 0.1633], ["Ga", 0.1667, 0.1667, 0.1633], ["Ga", 0.3333, 0.5, 0.1633], ["Ga", 0.5, 0.8333, 0.1633], ["Ga", 0.5, 0.3333, 0.1633], ["Ga", 0.6667, 0.6667, 0.1633], ["Ga", 0.8333, 1.0, 0.1633], ["Ga", 0.6667, 0.1667, 0.1633], ["Ga", 0.8333, 0.5, 0.1633], ["Ga", 0.0, 0.8333, 0.1633], ["Ga", 1.0, 0.3333, 0.1633], ["N", 0.0, 0.5, 0.1767], ["N", 0.1667, 0.8333, 0.1767], ["N", 0.0, 0.0, 0.1767], ["N", 0.1667, 0.3333, 0.1767], ["N", 0.3333, 0.6667, 0.1767], ["N", 0.3333, 0.1667, 0.1767], ["N", 0.5, 0.5, 0.1767], ["N", 0.6667, 0.8333, 0.1767], ["N", 0.5, 0.0, 0.1767], ["N", 0.6667, 0.3333, 0.1767], ["N", 0.8333, 0.6667, 0.1767], ["N", 0.8333, 0.1667, 0.1767], ["Ga", 0.0, 0.5, 0.2177], ["Ga", 0.1667, 0.8333, 0.2177], ["Ga", 0.0, 0.0, 0.2177], ["Ga", 0.1667, 0.3333, 0.2177], ["Ga", 0.3333, 0.6667, 0.2177], ["Ga", 0.3333, 0.1667, 0.2177], ["Ga", 0.5, 0.5, 0.2177], ["Ga", 0.6667, 0.8333, 0.2177], ["Ga", 0.5, 0.0, 0.2177], ["Ga", 0.6667, 0.3333, 0.2177], ["Ga", 0.8333, 0.6667, 0.2177], ["Ga", 0.8333, 0.1667, 0.2177], ["N", 0.1667, 0.6667, 0.2311], ["N", 0.3333, 1.0, 0.2311], ["N", 0.1667, 0.1667, 0.2311], ["N", 0.3333, 0.5, 0.2311], ["N", 0.5, 0.8333, 0.2311], ["N", 0.5, 0.3333, 0.2311], ["N", 0.6667, 0.6667, 0.2311], ["N", 0.8333, 1.0, 0.2311], ["N", 0.6667, 0.1667, 0.2311], ["N", 0.8333, 0.5, 0.2311], ["N", 0.0, 0.8333, 0.2311], ["N", 1.0, 0.3333, 0.2311], ["H", 0.3333, 1.0, 0.2525], ["H", 0.1667, 0.1667, 0.2525], ["H", 0.3333, 0.5, 0.2525], ["H", 0.5, 0.8333, 0.2525], ["H", 0.6667, 0.6667, 0.2525], ["H", 0.6667, 0.1667, 0.2525], ["H", 0.8333, 0.5, 0.2525], ["H", 0.0, 0.8333, 0.2525], ["H", 1.0, 0.3333, 0.2525], ["O", 0.1705, 0.6045, 0.9246], ["Si", 0.0349, 0.9142, 0.8868], ["Si", 0.5072, 0.9859, 0.6832], ["O", 0.5677, 0.7878, 0.7606], ["Pr", 0.429, 0.9717, 0.7599], ["O", 0.78, 0.4682, 0.7617], ["O", 0.768, 0.2937, 0.7204], ["O", 0.3915, 0.3097, 0.6688], ["O", 0.3656, 0.6554, 0.63], ["O", 0.1208, 0.4609, 0.6188], ["O", 0.1773, 0.7706, 0.782], ["O", 0.2985, 0.8716, 0.9191], ["O", 0.6397, 0.8369, 0.9632], ["Si", 0.1728, 0.6239, 0.7922], ["Pr", 0.3223, 0.474, 0.9274], ["O", 0.5371, 0.205, 0.7511], ["Si", 0.0102, 0.0491, 0.649], ["O", 0.8194, 0.6338, 0.9616], ["Si", 0.8329, 0.5952, 0.8267], ["Si", 0.5686, 0.9217, 0.8247], ["O", 0.4894, 0.5472, 0.7842], ["Si", 0.869, 0.4279, 0.7847], ["O", 0.416, 0.1264, 0.8783], ["O", 0.0251, 0.3418, 0.9176], ["O", 0.2054, 0.891, 0.6255], ["O", 0.1132, 0.1638, 0.7553], ["O", 0.4308, 0.4945, 0.8372], ["Si", 0.2345, 0.7517, 0.9416], ["O", 0.6898, 0.5818, 0.8134], ["O", 0.1768, 0.6156, 0.825], ["Pr", 0.9495, 0.1768, 0.8481], ["Pr", 0.4596, 0.1055, 0.9193], ["Si", 0.9167, 0.3268, 0.7077], ["O", 0.9052, 0.4837, 0.9315], ["O", 0.6363, 0.8317, 0.6256], ["O", 0.8753, 0.1762, 0.9624], ["O", 0.3802, 0.1671, 0.6248], ["O", 0.3787, 0.3825, 0.8878], ["O", 0.9863, 0.9695, 0.7175], ["Si", 0.6695, 0.6516, 0.6883], ["Si", 0.3568, 0.0063, 0.6369], ["Si", 0.7607, 0.52, 0.6482], ["O", 0.5307, 0.997, 0.8005], ["O", 0.7175, 0.5292, 0.9122], ["O", 0.4613, 0.4918, 0.9606], ["Si", 0.0547, 0.1424, 0.7241], ["Si", 0.4648, 0.6835, 0.7838], ["Pr", 0.7439, 0.7339, 0.7636], ["O", 0.2474, 0.4507, 0.6676], ["O", 0.3665, 0.7382, 0.9593], ["O", 0.1361, 0.7638, 0.9643], ["O", 0.0349, 0.7496, 0.6962], ["O", 0.1416, 0.2099, 0.6448], ["O", 0.1218, 0.2046, 0.9386], ["O", 0.1357, 0.3986, 0.967], ["O", 0.3045, 0.6328, 0.7755], ["Si", 0.0269, 0.6066, 0.6836], ["Si", 0.0196, 0.4841, 0.9103], ["O", 0.4477, 0.4379, 0.622], ["O", 0.8248, 0.7801, 0.68], ["Si", 0.0512, 0.0655, 0.7837], ["O", 0.6615, 0.5132, 0.6733], ["O", 0.8908, 0.9503, 0.7781], ["O", 0.8603, 0.8057, 0.8931], ["O", 0.8228, 0.5931, 0.8601], ["Si", 0.2399, 0.3008, 0.6715], ["O", 0.5211, 0.0087, 0.9651], ["Si", 0.5192, 0.7566, 0.6488], ["Si", 0.6995, 0.2988, 0.7504], ["Si", 0.8139, 0.1555, 0.6574], ["Si", 0.4463, 0.5265, 0.8703], ["O", 0.1372, 0.9766, 0.7843], ["O", 0.7334, 0.9919, 0.8334], ["O", 0.882, 0.0566, 0.6639], ["O", 0.8465, 0.4622, 0.8166], ["O", 0.8976, 0.5282, 0.6614], ["O", 0.2292, 0.9158, 0.8293], ["Si", 0.2139, 0.5443, 0.6466], ["Si", 0.9819, 0.8654, 0.692], ["O", 0.0325, 0.4971, 0.778], ["O", 0.6386, 0.3636, 0.6324], ["O", 0.481, 0.9953, 0.622], ["O", 0.0582, 0.0371, 0.8651], ["O", 0.8036, 0.6378, 0.6252], ["O", 0.1769, 0.2282, 0.701], ["Si", 0.7621, 0.6381, 0.8864], ["O", 0.8425, 0.0971, 0.8857], ["O", 0.7852, 0.2642, 0.7756], ["O", 0.0861, 0.8102, 0.8776], ["O", 0.2885, 0.1198, 0.9587], ["O", 0.0027, 0.9673, 0.9648], ["O", 0.9586, 0.9667, 0.6207], ["O", 0.662, 0.0954, 0.6711], ["O", 0.3854, 0.6197, 0.8837], ["Si", 0.516, 0.4719, 0.8115], ["O", 0.8241, 0.1938, 0.6248], ["O", 0.9611, 0.2203, 0.7221], ["O", 0.6179, 0.6298, 0.8759], ["O", 0.4687, 0.8389, 0.6683], ["O", 0.0297, 0.5067, 0.8779], ["O", 0.0766, 0.9756, 0.6682], ["Pr", 0.6676, 0.889, 0.8822], ["O", 0.0908, 0.1578, 0.8118], ["Si", 0.1311, 0.0635, 0.945], ["Si", 0.1235, 0.8501, 0.8039], ["Pr", 0.2422, 0.7431, 0.8662], ["O", 0.0153, 0.4995, 0.7084], ["O", 0.4896, 0.8991, 0.8547], ["Si", 0.4711, 0.328, 0.6395], ["O", 0.6654, 0.3539, 0.9576], ["O", 0.4907, 0.9699, 0.7157], ["O", 0.9132, 0.2994, 0.6743], ["O", 0.3922, 0.0263, 0.6697], ["O", 0.513, 0.7573, 0.8143], ["O", 0.9579, 0.7358, 0.8117], ["O", 0.1205, 0.9904, 0.9157], ["Pr", 0.3016, 0.1508, 0.8431], ["Si", 0.5333, 0.8813, 0.9509], ["O", 0.4688, 0.3123, 0.8111], ["Si", 0.0208, 0.2684, 0.9472], ["Si", 0.7749, 0.5017, 0.9419], ["O", 0.1599, 0.6342, 0.6637], ["O", 0.5525, 0.6648, 0.6701], ["O", 0.6601, 0.6412, 0.7211], ["O", 0.5532, 0.9209, 0.9188]]}, "structure_after_r2scan": {"lattice_angstrom": [[9.567, 5.524, 0.0], [-9.567, 5.524, 0.0], [0.0, 0.0, 47.716]], "sites_fractional": [["Ga", 0.0101, 0.4939, 0.5877], ["Ga", 0.1726, 0.8433, 0.5892], ["Ga", 0.9965, 0.9971, 0.5853], ["Ga", 0.1613, 0.3398, 0.588], ["Ga", 0.3378, 0.6679, 0.5889], ["Ga", 0.3389, 0.1699, 0.5874], ["Ga", 0.4991, 0.4975, 0.5866], ["Ga", 0.6669, 0.8327, 0.5894], ["Ga", 0.4999, 0.0, 0.5856], ["Ga", 0.6669, 0.3327, 0.5881], ["Ga", 0.8379, 0.6673, 0.5882], ["Ga", 0.828, 0.1615, 0.5883], ["N", 0.1707, 0.6709, 0.5767], ["N", 0.3342, 0.0047, 0.5727], ["N", 0.169, 0.172, 0.5767], ["N", 0.3316, 0.5005, 0.5747], ["N", 0.4995, 0.8312, 0.5743], ["N", 0.504, 0.3339, 0.5734], ["N", 0.6685, 0.6656, 0.5754], ["N", 0.8276, 0.9976, 0.5736], ["N", 0.6669, 0.1691, 0.5742], ["N", 0.8399, 0.4964, 0.576], ["N", 0.003, 0.831, 0.574], ["N", 0.994, 0.3246, 0.5728], ["Ga", 0.1678, 0.6683, 0.5344], ["Ga", 0.3331, 0.0005, 0.5329], ["Ga", 0.1676, 0.168, 0.5341], ["Ga", 0.333, 0.5003, 0.5336], ["Ga", 0.5001, 0.8327, 0.5336], ["Ga", 0.5008, 0.333, 0.5331], ["Ga", 0.6674, 0.6674, 0.5341], ["Ga", 0.8313, 0.9997, 0.5334], ["Ga", 0.6672, 0.1676, 0.5336], ["Ga", 0.8342, 0.4991, 0.5342], ["Ga", 0.0008, 0.8323, 0.5335], ["Ga", 0.9986, 0.3315, 0.5328], ["N", 0.0, 0.5, 0.5202], ["N", 0.1667, 0.8333, 0.5202], ["N", 0.0, 0.0, 0.5202], ["N", 0.1667, 0.3333, 0.5202], ["N", 0.3333, 0.6667, 0.5202], ["N", 0.3333, 0.1667, 0.5202], ["N", 0.5, 0.5, 0.5202], ["N", 0.6667, 0.8333, 0.5202], ["N", 0.5, 0.0, 0.5202], ["N", 0.6667, 0.3333, 0.5202], ["N", 0.8333, 0.6667, 0.5202], ["N", 0.8333, 0.1667, 0.5202], ["Ga", 0.0, 0.5, 0.4792], ["Ga", 0.1667, 0.8333, 0.4792], ["Ga", 0.0, 0.0, 0.4792], ["Ga", 0.1667, 0.3333, 0.4792], ["Ga", 0.3333, 0.6667, 0.4792], ["Ga", 0.3333, 0.1667, 0.4792], ["Ga", 0.5, 0.5, 0.4792], ["Ga", 0.6667, 0.8333, 0.4792], ["Ga", 0.5, 0.0, 0.4792], ["Ga", 0.6667, 0.3333, 0.4792], ["Ga", 0.8333, 0.6667, 0.4792], ["Ga", 0.8333, 0.1667, 0.4792], ["N", 0.1667, 0.6667, 0.4657], ["N", 0.3333, 1.0, 0.4657], ["N", 0.1667, 0.1667, 0.4657], ["N", 0.3333, 0.5, 0.4657], ["N", 0.5, 0.8333, 0.4657], ["N", 0.5, 0.3333, 0.4657], ["N", 0.6667, 0.6667, 0.4657], ["N", 0.8333, 1.0, 0.4657], ["N", 0.6667, 0.1667, 0.4657], ["N", 0.8333, 0.5, 0.4657], ["N", 0.0, 0.8333, 0.4657], ["N", 1.0, 0.3333, 0.4657], ["Ga", 0.1667, 0.6667, 0.4247], ["Ga", 0.3333, 1.0, 0.4247], ["Ga", 0.1667, 0.1667, 0.4247], ["Ga", 0.3333, 0.5, 0.4247], ["Ga", 0.5, 0.8333, 0.4247], ["Ga", 0.5, 0.3333, 0.4247], ["Ga", 0.6667, 0.6667, 0.4247], ["Ga", 0.8333, 1.0, 0.4247], ["Ga", 0.6667, 0.1667, 0.4247], ["Ga", 0.8333, 0.5, 0.4247], ["Ga", 0.0, 0.8333, 0.4247], ["Ga", 1.0, 0.3333, 0.4247], ["N", 0.0, 0.5, 0.4113], ["N", 0.1667, 0.8333, 0.4113], ["N", 0.0, 0.0, 0.4113], ["N", 0.1667, 0.3333, 0.4113], ["N", 0.3333, 0.6667, 0.4113], ["N", 0.3333, 0.1667, 0.4113], ["N", 0.5, 0.5, 0.4113], ["N", 0.6667, 0.8333, 0.4113], ["N", 0.5, 0.0, 0.4113], ["N", 0.6667, 0.3333, 0.4113], ["N", 0.8333, 0.6667, 0.4113], ["N", 0.8333, 0.1667, 0.4113], ["Ga", 0.0, 0.5, 0.3703], ["Ga", 0.1667, 0.8333, 0.3703], ["Ga", 0.0, 0.0, 0.3703], ["Ga", 0.1667, 0.3333, 0.3703], ["Ga", 0.3333, 0.6667, 0.3703], ["Ga", 0.3333, 0.1667, 0.3703], ["Ga", 0.5, 0.5, 0.3703], ["Ga", 0.6667, 0.8333, 0.3703], ["Ga", 0.5, 0.0, 0.3703], ["Ga", 0.6667, 0.3333, 0.3703], ["Ga", 0.8333, 0.6667, 0.3703], ["Ga", 0.8333, 0.1667, 0.3703], ["N", 0.1667, 0.6667, 0.3569], ["N", 0.3333, 1.0, 0.3569], ["N", 0.1667, 0.1667, 0.3569], ["N", 0.3333, 0.5, 0.3569], ["N", 0.5, 0.8333, 0.3569], ["N", 0.5, 0.3333, 0.3569], ["N", 0.6667, 0.6667, 0.3569], ["N", 0.8333, 1.0, 0.3569], ["N", 0.6667, 0.1667, 0.3569], ["N", 0.8333, 0.5, 0.3569], ["N", 0.0, 0.8333, 0.3569], ["N", 1.0, 0.3333, 0.3569], ["H", 0.3333, 1.0, 0.3355], ["H", 0.1667, 0.1667, 0.3355], ["H", 0.3333, 0.5, 0.3355], ["H", 0.5, 0.8333, 0.3355], ["H", 0.6667, 0.6667, 0.3355], ["H", 0.6667, 0.1667, 0.3355], ["H", 0.8333, 0.5, 0.3355], ["H", 0.0, 0.8333, 0.3355], ["H", 1.0, 0.3333, 0.3355], ["Ga", 0.9983, 0.4997, 0.004], ["Ga", 0.1649, 0.8319, 0.9994], ["Ga", 0.9995, 0.997, 0.0011], ["Ga", 0.166, 0.3386, 0.0025], ["Ga", 0.3431, 0.6763, 0.0003], ["Ga", 0.3277, 0.1667, 0.9973], ["Ga", 0.4999, 0.503, 0.9977], ["Ga", 0.6689, 0.8356, 0.0008], ["Ga", 0.5013, 0.0075, 0.0032], ["Ga", 0.6646, 0.3352, 0.9974], ["Ga", 0.8326, 0.6688, 0.9996], ["Ga", 0.8343, 0.1645, 0.9995], ["N", 0.1691, 0.6654, 0.0129], ["N", 0.3292, 0.0021, 0.013], ["N", 0.1661, 0.1695, 0.0134], ["N", 0.3341, 0.5063, 0.0136], ["N", 0.5028, 0.8391, 0.0151], ["N", 0.4964, 0.3317, 0.0116], ["N", 0.6662, 0.6678, 0.0134], ["N", 0.8357, 0.0007, 0.0142], ["N", 0.6728, 0.1749, 0.0133], ["N", 0.8321, 0.5, 0.0132], ["N", 0.0004, 0.8299, 0.0141], ["N", 0.9957, 0.3336, 0.0147], ["Ga", 0.1681, 0.6673, 0.0545], ["Ga", 0.3321, 0.0009, 0.054], ["Ga", 0.1673, 0.1666, 0.0542], ["Ga", 0.3345, 0.5016, 0.0542], ["Ga", 0.5007, 0.8338, 0.0551], ["Ga", 0.499, 0.3328, 0.053], ["Ga", 0.6662, 0.6666, 0.0539], ["Ga", 0.8336, 0.0, 0.0545], ["Ga", 0.6688, 0.1693, 0.0541], ["Ga", 0.8317, 0.4997, 0.0543], ["Ga", 0.9997, 0.8323, 0.0544], ["Ga", 0.9989, 0.3325, 0.0552], ["N", 0.0, 0.5, 0.0678], ["N", 0.1667, 0.8333, 0.0678], ["N", 0.0, 0.0, 0.0678], ["N", 0.1667, 0.3333, 0.0678], ["N", 0.3333, 0.6667, 0.0678], ["N", 0.3333, 0.1667, 0.0678], ["N", 0.5, 0.5, 0.0678], ["N", 0.6667, 0.8333, 0.0678], ["N", 0.5, 0.0, 0.0678], ["N", 0.6667, 0.3333, 0.0678], ["N", 0.8333, 0.6667, 0.0678], ["N", 0.8333, 0.1667, 0.0678], ["Ga", 0.0, 0.5, 0.1089], ["Ga", 0.1667, 0.8333, 0.1089], ["Ga", 0.0, 0.0, 0.1089], ["Ga", 0.1667, 0.3333, 0.1089], ["Ga", 0.3333, 0.6667, 0.1089], ["Ga", 0.3333, 0.1667, 0.1089], ["Ga", 0.5, 0.5, 0.1089], ["Ga", 0.6667, 0.8333, 0.1089], ["Ga", 0.5, 0.0, 0.1089], ["Ga", 0.6667, 0.3333, 0.1089], ["Ga", 0.8333, 0.6667, 0.1089], ["Ga", 0.8333, 0.1667, 0.1089], ["N", 0.1667, 0.6667, 0.1223], ["N", 0.3333, 1.0, 0.1223], ["N", 0.1667, 0.1667, 0.1223], ["N", 0.3333, 0.5, 0.1223], ["N", 0.5, 0.8333, 0.1223], ["N", 0.5, 0.3333, 0.1223], ["N", 0.6667, 0.6667, 0.1223], ["N", 0.8333, 1.0, 0.1223], ["N", 0.6667, 0.1667, 0.1223], ["N", 0.8333, 0.5, 0.1223], ["N", 0.0, 0.8333, 0.1223], ["N", 1.0, 0.3333, 0.1223], ["Ga", 0.1667, 0.6667, 0.1633], ["Ga", 0.3333, 1.0, 0.1633], ["Ga", 0.1667, 0.1667, 0.1633], ["Ga", 0.3333, 0.5, 0.1633], ["Ga", 0.5, 0.8333, 0.1633], ["Ga", 0.5, 0.3333, 0.1633], ["Ga", 0.6667, 0.6667, 0.1633], ["Ga", 0.8333, 1.0, 0.1633], ["Ga", 0.6667, 0.1667, 0.1633], ["Ga", 0.8333, 0.5, 0.1633], ["Ga", 0.0, 0.8333, 0.1633], ["Ga", 1.0, 0.3333, 0.1633], ["N", 0.0, 0.5, 0.1767], ["N", 0.1667, 0.8333, 0.1767], ["N", 0.0, 0.0, 0.1767], ["N", 0.1667, 0.3333, 0.1767], ["N", 0.3333, 0.6667, 0.1767], ["N", 0.3333, 0.1667, 0.1767], ["N", 0.5, 0.5, 0.1767], ["N", 0.6667, 0.8333, 0.1767], ["N", 0.5, 0.0, 0.1767], ["N", 0.6667, 0.3333, 0.1767], ["N", 0.8333, 0.6667, 0.1767], ["N", 0.8333, 0.1667, 0.1767], ["Ga", 0.0, 0.5, 0.2177], ["Ga", 0.1667, 0.8333, 0.2177], ["Ga", 0.0, 0.0, 0.2177], ["Ga", 0.1667, 0.3333, 0.2177], ["Ga", 0.3333, 0.6667, 0.2177], ["Ga", 0.3333, 0.1667, 0.2177], ["Ga", 0.5, 0.5, 0.2177], ["Ga", 0.6667, 0.8333, 0.2177], ["Ga", 0.5, 0.0, 0.2177], ["Ga", 0.6667, 0.3333, 0.2177], ["Ga", 0.8333, 0.6667, 0.2177], ["Ga", 0.8333, 0.1667, 0.2177], ["N", 0.1667, 0.6667, 0.2311], ["N", 0.3333, 1.0, 0.2311], ["N", 0.1667, 0.1667, 0.2311], ["N", 0.3333, 0.5, 0.2311], ["N", 0.5, 0.8333, 0.2311], ["N", 0.5, 0.3333, 0.2311], ["N", 0.6667, 0.6667, 0.2311], ["N", 0.8333, 1.0, 0.2311], ["N", 0.6667, 0.1667, 0.2311], ["N", 0.8333, 0.5, 0.2311], ["N", 0.0, 0.8333, 0.2311], ["N", 1.0, 0.3333, 0.2311], ["H", 0.3333, 1.0, 0.2525], ["H", 0.1667, 0.1667, 0.2525], ["H", 0.3333, 0.5, 0.2525], ["H", 0.5, 0.8333, 0.2525], ["H", 0.6667, 0.6667, 0.2525], ["H", 0.6667, 0.1667, 0.2525], ["H", 0.8333, 0.5, 0.2525], ["H", 0.0, 0.8333, 0.2525], ["H", 1.0, 0.3333, 0.2525], ["O", 0.1813, 0.5825, 0.937], ["Si", 0.0704, 0.9234, 0.8848], ["Si", 0.4985, 0.9697, 0.6847], ["O", 0.53, 0.7427, 0.7636], ["Pr", 0.4357, 0.9341, 0.7639], ["O", 0.7516, 0.4313, 0.7626], ["O", 0.7499, 0.27, 0.7204], ["O", 0.38, 0.3048, 0.6699], ["O", 0.3492, 0.6408, 0.6306], ["O", 0.1057, 0.4505, 0.6189], ["O", 0.1741, 0.7143, 0.7756], ["O", 0.2999, 0.8323, 0.9135], ["O", 0.6602, 0.8653, 0.9636], ["Si", 0.1462, 0.5655, 0.7908], ["Pr", 0.318, 0.4484, 0.9284], ["O", 0.512, 0.1625, 0.7516], ["Si", 0.9977, 0.0257, 0.6491], ["O", 0.8151, 0.6444, 0.9622], ["Si", 0.8414, 0.5762, 0.8252], ["Si", 0.5544, 0.8734, 0.8265], ["O", 0.4857, 0.5192, 0.7888], ["Si", 0.8415, 0.3871, 0.7849], ["O", 0.4348, 0.1265, 0.874], ["O", 0.0083, 0.3384, 0.919], ["O", 0.2145, 0.9017, 0.6258], ["O", 0.0991, 0.127, 0.7533], ["O", 0.4622, 0.4832, 0.8433], ["Si", 0.254, 0.7507, 0.942], ["O", 0.6978, 0.566, 0.8131], ["O", 0.1397, 0.5739, 0.8237], ["Pr", 0.9241, 0.0906, 0.8393], ["Pr", 0.4308, 0.0806, 0.9161], ["Si", 0.9009, 0.3028, 0.709], ["O", 0.9277, 0.4925, 0.9464], ["O", 0.6215, 0.8103, 0.6263], ["O", 0.867, 0.1612, 0.9618], ["O", 0.3904, 0.1777, 0.627], ["O", 0.4299, 0.3848, 0.8964], ["O", 0.96, 0.9423, 0.7156], ["Si", 0.6456, 0.6216, 0.6874], ["Si", 0.3656, 0.0167, 0.638], ["Si", 0.7643, 0.5101, 0.6466], ["O", 0.5617, 0.9791, 0.8031], ["O", 0.7679, 0.5305, 0.9121], ["O", 0.4706, 0.5123, 0.9616], ["Si", 0.0339, 0.1144, 0.723], ["Si", 0.4288, 0.6306, 0.7863], ["Pr", 0.7102, 0.6869, 0.764], ["O", 0.2264, 0.4293, 0.6669], ["O", 0.391, 0.76, 0.9604], ["O", 0.1735, 0.8033, 0.9621], ["O", 0.0219, 0.7284, 0.6987], ["O", 0.1306, 0.1853, 0.6442], ["O", 0.0943, 0.1741, 0.9298], ["O", 0.136, 0.3522, 0.9655], ["O", 0.2668, 0.5407, 0.7776], ["Si", 0.0125, 0.5842, 0.6868], ["Si", 0.0286, 0.4946, 0.9206], ["O", 0.4536, 0.4437, 0.6229], ["O", 0.8056, 0.7387, 0.6794], ["Si", 0.0446, 0.0097, 0.7785], ["O", 0.6282, 0.4871, 0.6656], ["O", 0.8791, 0.9028, 0.7759], ["O", 0.9065, 0.8039, 0.8932], ["O", 0.8477, 0.5944, 0.8584], ["Si", 0.2233, 0.2812, 0.671], ["O", 0.5267, 0.0267, 0.9655], ["Si", 0.5022, 0.741, 0.6493], ["Si", 0.6733, 0.2631, 0.7503], ["Si", 0.8061, 0.1352, 0.6584], ["Si", 0.4811, 0.5178, 0.8765], ["O", 0.1229, 0.9164, 0.7731], ["O", 0.7066, 0.8896, 0.8344], ["O", 0.8732, 0.0353, 0.665], ["O", 0.8315, 0.4293, 0.8168], ["O", 0.8715, 0.5032, 0.6675], ["O", 0.2535, 0.8874, 0.8162], ["Si", 0.1965, 0.5284, 0.647], ["Si", 0.9627, 0.8367, 0.6918], ["O", 0.0017, 0.4463, 0.7767], ["O", 0.6478, 0.3622, 0.6292], ["O", 0.4888, 0.0045, 0.6228], ["O", 0.0838, 0.0493, 0.8656], ["O", 0.8369, 0.6361, 0.6255], ["O", 0.1537, 0.2022, 0.6996], ["Si", 0.7998, 0.639, 0.8867], ["O", 0.846, 0.0682, 0.8811], ["O", 0.7567, 0.2248, 0.7752], ["O", 0.146, 0.8561, 0.8681], ["O", 0.2908, 0.1428, 0.958], ["O", 0.0133, 0.9677, 0.9642], ["O", 0.9402, 0.9474, 0.6203], ["O", 0.6557, 0.072, 0.6726], ["O", 0.4041, 0.603, 0.8872], ["Si", 0.525, 0.4498, 0.8156], ["O", 0.8184, 0.1734, 0.6257], ["O", 0.9415, 0.1935, 0.7233], ["O", 0.6519, 0.6346, 0.8806], ["O", 0.4488, 0.8252, 0.6673], ["O", 0.0414, 0.5619, 0.8914], ["O", 0.056, 0.9423, 0.6673], ["Pr", 0.6598, 0.8675, 0.8857], ["O", 0.0957, 0.0876, 0.8081], ["Si", 0.1348, 0.0616, 0.9429], ["Si", 0.1262, 0.8064, 0.7952], ["Pr", 0.2425, 0.7166, 0.8632], ["O", 0.0043, 0.4756, 0.7106], ["O", 0.4883, 0.8754, 0.8569], ["Si", 0.4847, 0.3465, 0.6431], ["O", 0.6649, 0.3629, 0.9591], ["O", 0.4836, 0.9411, 0.7169], ["O", 0.9042, 0.2796, 0.6753], ["O", 0.3959, 0.0264, 0.6712], ["O", 0.4436, 0.7104, 0.8156], ["O", 0.9667, 0.7045, 0.8076], ["O", 0.1551, 0.9874, 0.9153], ["Pr", 0.3003, 0.098, 0.8378], ["Si", 0.5514, 0.9067, 0.9514], ["O", 0.4756, 0.2913, 0.813], ["Si", 0.0086, 0.2432, 0.9447], ["Si", 0.7864, 0.508, 0.9451], ["O", 0.1385, 0.6132, 0.6646], ["O", 0.5335, 0.6509, 0.6717], ["O", 0.6347, 0.5924, 0.7195], ["O", 0.5699, 0.9495, 0.9195]]}, "definitions": "The barrier for holes is the channel's valence edge less the insulator's, and that for electrons is the insulator's conduction edge less the channel's. By our own rule, the glass's valence edge passes over one filled level for every 20 anions, which in oxides usually puts it 0.2 to 0.7 eV under the highest, and with nitrogen can put it further. Its conduction edge passes over up to as many empty levels that are spread over fewer than ten atoms.", "run_times": ["r²SCAN and HSE06 on the channel's crystal in our DFT code (4 atoms): 11 s on 16 vCPUs (Intel Xeon).", "melt, quench and vibrations of the glass with PET-MAD, 6 runs (116 atoms): 1,604 to 2,336 s each on 4 vCPUs (AMD EPYC).", "r²SCAN relaxation of the glass in our DFT code, 6 runs (116 atoms): 221 to 1,203 s each on 16 vCPUs (Intel Xeon).", "levels of the glass in our DFT code, once with HSE06 and twice with dielectric-dependent PBE0, 6 runs (116 atoms): 194 to 666 s each on 16 vCPUs (AMD EPYC, Intel Xeon).", "melt and quench of the insulator on the channel with PET-MAD, 10 runs (293 atoms): 952 to 1,759 s each on 16 vCPUs (AMD EPYC, Intel Xeon).", "r²SCAN relaxation of the stack in our DFT code, 10 runs (383 atoms): 483 to 1,745 s each on 16 vCPUs (Intel Xeon)."]}